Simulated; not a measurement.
{"formula": "Sr2ScZrAs4", "space_group": "P2/m", "property": "optical response and colour of a metal", "method": {"name": "r²SCAN+rVV10", "program": "dft", "known_error": "In our tests on 21 metals, its reflectance near 633 nm missed the measured one by 4 percentage points in the median, but by 19 to 28 in copper, TiN and AuAl₂, and in an earlier test by 38 in VN."}, "notes": ["The spectrum is that of independent particles, without local fields or spin–orbit coupling. The free electrons' damping isn't calculated, but taken as 0.1 eV. The transitions between bands are smeared by 0.1 eV, and their lifetimes, which would smooth peaks and dips, are left out.", "A reflectance is a flat surface's at normal incidence, and the colour is that of its mirror reflection in daylight. They and ε are means over polarisations. The film is free-standing and has that mean ε, and the sunlight is AM1.5G. The sphere is far smaller than the wavelength, and a value for a range is a mean over photon energy. The dip is the lowest clear local minimum from 390 to 750 nm, and its place is only rough.", "The lowest plasmon is taken as the first energy at which ε₁ rises through zero with an ε₂ under 2, or under 5 if that zero is sharp. The strongest peak of energy loss can lie far higher. Over 8 eV ε₁ often grazes zero, so the plasmon can be many eV wide, and another zero could have counted. Its energy hasn't been tested against measurement."], "structure": {"cell": {"a": 7.023, "b": 4.04, "c": 7.401, "beta": 108.3}, "sites": [["Sr", "1a", 0, 0, 0], ["Sr", "1e", 0.5, 0.5, 0], ["Sc", "1f", 0, 0.5, 0.5], ["Zr", "1g", 0.5, 0, 0.5], ["As", "2m", 0.2388, 0, 0.7104], ["As", "2n", 0.2645, 0.5, 0.2884]], "relaxed_in": "r²SCAN+rVV10", "starting_structure": "a calculated one from the Alexandria database"}, "values": {"unscreened_plasma_energy_of_free_electrons_eV": 2.9, "least_unscreened_plasma_energy_over_polarisations_eV": 2.23, "polarisation_of_plasmon_and_onset": "in the direction in which the crystal conducts best", "lowest_plasmon_eV": 15.43, "interband_onset_eV": null, "reflectance_percent": {"450 nm": 28, "550 nm": 37, "633 nm": 37, "650 nm": 36}, "permittivity_at_633_nm": {"ε1": 4.4, "ε2": 10}, "dip_in_reflectance": {"wavelength_nm": 410, "reflectance_percent": 24}, "interband_ε2": {"0.5 eV": 17, "0.75 eV": 15, "1 eV": 11, "1.25 eV": 13, "1.5 eV": 11, "2 eV": 10, "3 eV": 5.1, "5 eV": 9.7}, "colour_CIELAB": {"L*": 67, "a*": -3, "b*": 11, "C*": 11}, "sunlight_absorbed_by_an_opaque_piece_percent": 61, "daylight_through_a_10_nm_film_percent": 43, "width_of_hyperbolic_range_eV": 0.0, "absorption_of_a_small_sphere_in_water_um2_per_um3": {"400 to 700 nm": 19, "700 to 1350 nm": 8.6}, "mean_interband_ε2_from_800_to_2500_nm": 13}, "ground_state": {"method": "r²SCAN+rVV10", "program": "dft", "energy_above_hull_meV_per_atom": 60, "magnetic_order": "none"}, "notes_on_the_results": {"notes": ["The free electrons' plasma energy is 2.90 eV (3.2 along b, 3.2 along a and 2.2 perpendicular to the ab plane). The plasmon is given for light polarised in the direction in which the crystal conducts best. That polarisation's ε₁ first rises through zero at 0.94 eV, but with an ε₂ of 12 that is too damped to count as a plasmon. The lowest zero that is sharp, or has little loss, is the plasmon at 15.43 eV.", "Up to 8 eV, the mean ε₂ of the transitions between bands has local peaks of 20 at 0.6 eV, 13 at 1.2 eV, 9.7 at 4.6 eV and 6.1 at 7.3 eV. For light polarised in the direction in which the crystal conducts best, the ε₂ of the transitions between bands is already over 1 at 0.3 eV, the lowest energy that is looked at, so no onset is given. A clear window, in which it stays under 1 just above the plasmon, is looked for only where the plasmon lies under 5 eV.", "At 633 nm, depending on the polarisation, the reflectance runs from 31 to 40%, a contrast of 9 points.", "Between 0.5 and 5 eV, a small sphere of it in water absorbs with its most prominent peak at 2.75 eV, where its cross-section for each volume is 24 μm² per μm³ and ε is 1.5 + 6.1i for the polarisation that absorbs most. By 5 eV that cross-section has risen further, to 44. The sphere's plasmon needs ε₁ near −3.5 and a small ε₂.", "From 5.10 eV to 6.44 eV, ε₁ is negative for one polarisation and positive for another, and that is the widest of several such stretches. But to count as hyperbolic it has to be larger in size than ε₂ in both, and no such range is 0.05 eV wide. Within that stretch it comes nearest at 6.08 eV, where ε is −1.5 + 5.4i along a and 1.2 + 7.2i perpendicular to the ab plane."]}, "run_times": {"this_property": ["r²SCAN+rVV10 single point with independent-particle optics (8 atoms, 300 k-points, 150-point k-mesh for the optics, 128 bands, k·p interpolation between the k-points): 26 s on 16 vCPUs (Intel Xeon)."]}}